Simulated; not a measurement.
{"formula": "Ca6ZnGa", "space_group": "I4/mmm", "property": "optical response and colour of a metal", "method": {"name": "r²SCAN", "program": "dft", "known_error": "In our tests on 21 metals, its reflectance near 633 nm missed the measured one by 4 percentage points in the median, but by 19 to 28 in copper, TiN and AuAl₂, and in an earlier test by 38 in VN."}, "notes": ["The spectrum is that of independent particles, without local fields or spin–orbit coupling. The free electrons' damping isn't calculated, but taken as 0.1 eV. The transitions between bands are smeared by 0.1 eV, and their lifetimes, which would smooth peaks and dips, are left out.", "A reflectance is a flat surface's at normal incidence, and the colour is that of its mirror reflection in daylight. They and ε are means over polarisations. The film is free-standing and has that mean ε, and the sunlight is AM1.5G. The sphere is far smaller than the wavelength, and a value for a range is a mean over photon energy. The dip is the lowest clear local minimum from 390 to 750 nm, and its place is only rough.", "The lowest plasmon is taken as the first energy at which ε₁ rises through zero with an ε₂ under 2, or under 5 if that zero is sharp. The strongest peak of energy loss can lie far higher. Over 8 eV ε₁ often grazes zero, so the plasmon can be many eV wide, and another zero could have counted. Its energy hasn't been tested against measurement."], "structure": {"cell": {"a": 5.296, "c": 18.958}, "sites": [["Ca", "4e", 0, 0, 0.2504], ["Ca", "8g", 0, 0.5, 0.092], ["Zn", "2a", 0, 0, 0], ["Ga", "2b", 0, 0, 0.5]], "relaxed_in": "r²SCAN", "starting_structure": "a calculated one from the Alexandria database"}, "values": {"unscreened_plasma_energy_of_free_electrons_eV": 3.36, "least_unscreened_plasma_energy_over_polarisations_eV": 2.81, "polarisation_of_plasmon_and_onset": "along c", "lowest_plasmon_eV": 10.11, "interband_onset_eV": null, "reflectance_percent": {"450 nm": 47, "550 nm": 68, "633 nm": 76, "650 nm": 76}, "permittivity_at_633_nm": {"ε1": -9.7, "ε2": 5.5}, "dip_in_reflectance": {"wavelength_nm": 410, "reflectance_percent": 38}, "interband_ε2": {"0.5 eV": 89, "0.75 eV": 38, "1 eV": 27, "1.25 eV": 20, "1.5 eV": 13, "2 eV": 5.1, "3 eV": 4.0, "5 eV": 3.7}, "plasmonic_quality_−ε1/ε2_at_633_nm": 1.7, "colour_CIELAB": {"L*": 86, "a*": -1, "b*": 18, "C*": 18}, "sunlight_absorbed_by_an_opaque_piece_percent": 29, "daylight_through_a_10_nm_film_percent": 59, "width_of_hyperbolic_range_eV": 0.0, "absorption_of_a_small_sphere_in_water_um2_per_um3": {"400 to 700 nm": 53, "700 to 1350 nm": 4.9}, "mean_interband_ε2_from_800_to_2500_nm": 32}, "ground_state": {"method": "r²SCAN", "program": "dft", "energy_above_hull_meV_per_atom": 27, "magnetic_order": "none"}, "notes_on_the_results": {"notes": ["The free electrons' plasma energy is 3.36 eV (2.8 across c and 4.3 along c). The plasmon is given for light polarised along c, where the crystal conducts best. That polarisation's ε₁ first rises through zero at 4.11 eV, but with an ε₂ of 2.2 that is too damped to count as a plasmon. With such a loss a zero counts only if its width is under a fifth of its energy, and this one's width is 1.51 eV. The lowest zero that is sharp, or has little loss, is the plasmon at 10.11 eV.", "Up to 8 eV, the mean ε₂ of the transitions between bands has local peaks of 4.3 at 3.2 eV and 3.7 at 5.0 eV. For light polarised along c, the ε₂ of the transitions between bands is already over 1 at 0.3 eV, the lowest energy that is looked at, so no onset is given. A clear window, in which it stays under 1 just above the plasmon, is looked for only where the plasmon lies under 5 eV.", "Between 0.5 and 5 eV, a small sphere of it in water absorbs with its most prominent peak at 2.64 eV, where its cross-section for each volume is 92 μm² per μm³ and ε is −3.6 + 2.7i for the polarisation that absorbs most. The sphere's plasmon needs ε₁ near −3.5 and a small ε₂.", "From 4.12 eV to 5.16 eV, ε₁ is negative for one polarisation and positive for another. But to count as hyperbolic it has to be larger in size than ε₂ in both, and no such range is 0.05 eV wide. Within that stretch it comes nearest at 4.52 eV, where ε is −0.78 + 3.0i across c and 0.70 + 2.6i along c."]}, "run_times": {"this_property": ["r²SCAN single point with independent-particle optics (8 atoms, 243 k-points, 146 bands, k·p interpolation between the k-points): 62 s on 4 vCPUs (AMD EPYC)."]}}